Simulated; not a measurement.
{"material": "Tl(0001) on ZrC(001) (rock salt structure)", "family": "metal films on conducting carbides and nitrides", "design": {"metal": "Tl(0001)", "substrate": "ZrC(001)"}, "interface": "Tl(0001) on ZrC(001) (rock salt structure)", "metal_structure": "hcp", "model": "A clean film on a clean face, at 0 K. It is strained to a common cell with at least six of its atoms to a layer, and never to a smaller one or a multiple of that, even where the two lattices match, so it usually meets the face at many different sites. The work of adhesion is the work to part them, or twice the metal's surface energy if that is less. The contact angle follows from it by the Young–Dupré equation.", "method": "r²SCAN+rVV10 with PAW at 450 eV, in the DFT code. The learned potential PET-MAD searched for the face's reconstruction and the film's placing, and DFT relaxed the lowest that it found, with the ceramic's lower half held and the film's outer layers rigid. There is no dipole correction. Each material's crystal and surface energy, and an insulator's band edges, were calculated once beforehand, and aren't among this design's timed runs.", "check_against_measurements": {"summary": "The work of adhesion was compared with published wetting, mostly read at second hand (Samsonov 1980, Xiao 1996, Nicholas 1998, Frage 2002, and others). Nearly all is of liquid drops, whose works were divided by 0.78, the median ratio of the liquids' measured tensions to the calculated surface energies. Only six pairs on these crystals were scored, too few for a verdict. Changes between Ag, Cu, Co and Ni on TiN were 0.89 J/m² off, against 1.68 for predicting none. The one change of substrate was 2.7 J/m² off, against a single doubtful angle for Co on ZrN, so the least change is supported only for a change of metal. On TiN and TiC, Ag, Cu, Co and Sn came out 0.5 to 1.2 J/m² too high. Pairs that reacted in the laboratory or were disputed were left out, though some are allowed here, such as Co on TiC. The angle was not scored, and the height is unchecked. Those six are all on the rock salt structure. Two that were found later, Cu on Mo₂C and Ag on Ti₂SnC, were missed by 0.1 and 0.2 J/m². The second was calculated to wet fully, so its value is just twice silver's surface energy. The other structures are unchecked, as are films of Sb, Bi and compounds.", "properties": {"work of adhesion": {"bar": "missed, with an error in a change of 1.30 J/m² where at most 0.45 was allowed, on 4 independent changes where 8 were needed", "least_change_taken_as_resolved": "1.5 J/m²"}}}, "caution": "Some of these results are doubtful; see the notes after them.", "work_of_adhesion_J_per_m2": 0.94, "work_to_part_J_per_m2": 1.17, "work_to_part_before_sides_relax_J_per_m2": 1.44, "work_to_part_by_PET_MAD_J_per_m2": 0.91, "contact_angle_degrees": 0, "metal_surface_energy_J_per_m2": 0.47, "ceramic_surface_energy_mean_of_both_faces_J_per_m2": 2.0, "first_layer_above_highest_ceramic_atom_angstrom": 2.66, "first_layer_to_nearest_ceramic_atom": {"Tl–Zr": {"least_angstrom": 3.22, "mean_angstrom": 3.44}, "Tl–C": {"least_angstrom": 2.54, "mean_angstrom": 2.73}}, "area_angstrom2": 121.6, "film_principal_strains": [0.0089, -0.0469], "angle_as_laid_between_film_shortest_in_plane_bond_and_face_shortest_repeat_degrees": 14.0, "k_mesh": [3, 2, 1], "structure_relaxed_by_PET_MAD": {"cell_angstrom": [[3.326, 9.977, 0.0], [-9.977, 6.651, 0.0], [0.0, 0.0, 29.554]], "elements": ["Zr", "Zr", "Zr", "Zr", "Zr", "Zr", "Zr", "Zr", "Zr", "Zr", "Zr", "C", "C", "C", "C", "C", "C", "C", "C", "C", "C", "C", "Zr", "Zr", "Zr", "Zr", "Zr", "Zr", "Zr", "Zr", "Zr", "Zr", "Zr", "C", "C", "C", "C", "C", "C", "C", "C", "C", "C", "C", "Zr", "Zr", "Zr", "Zr", "Zr", "Zr", "Zr", "Zr", "Zr", "Zr", "Zr", "C", "C", "C", "C", "C", "C", "C", "C", "C", "C", "C", "Zr", "Zr", "Zr", "Zr", "Zr", "Zr", "Zr", "Zr", "Zr", "Zr", "Zr", "C", "C", "C", "C", "C", "C", "C", "C", "C", "C", "C", "Tl", "Tl", "Tl", "Tl", "Tl", "Tl", "Tl", "Tl", "Tl", "Tl", "Tl", "Tl", "Tl", "Tl", "Tl", "Tl", "Tl", "Tl", "Tl", "Tl", "Tl", "Tl", "Tl", "Tl", "Tl", "Tl", "Tl", "Tl", "Tl", "Tl", "Tl", "Tl", "Tl", "Tl", "Tl", "Tl", "Tl", "Tl", "Tl", "Tl", "Tl", "Tl", "Tl", "Tl", "Tl", "Tl", "Tl", "Tl"], "positions_angstrom": [[-4.988, 8.314, 5.564], [-4.988, 11.639, 5.564], [-4.988, 14.965, 5.564], [-1.663, 4.988, 5.564], [-1.663, 8.314, 5.564], [-1.663, 11.639, 5.564], [-4.988, 4.988, 5.564], [-8.314, 8.314, 5.564], [1.663, 4.988, 5.564], [1.663, 8.314, 5.564], [-1.663, 1.663, 5.564], [-6.651, 6.65, 5.5], [-6.651, 9.976, 5.5], [-6.651, 13.301, 5.5], [-3.325, 3.324, 5.5], [-3.325, 6.65, 5.5], [-3.325, 9.976, 5.5], [-3.325, 13.301, 5.5], [-6.651, 16.627, 5.5], [0.0, 3.324, 5.5], [0.0, 6.65, 5.5], [0.0, 9.976, 5.5], [-6.651, 6.651, 7.834], [-6.651, 9.977, 7.834], [-6.651, 13.302, 7.834], [-3.326, 3.326, 7.834], [-3.326, 6.651, 7.834], [-3.326, 9.977, 7.834], [-3.326, 13.302, 7.834], [0.0, 0.0, 7.834], [0.0, 3.326, 7.834], [0.0, 6.651, 7.834], [0.0, 9.977, 7.834], [-4.988, 8.314, 7.834], [-4.988, 11.639, 7.834], [-4.988, 14.965, 7.834], [-1.663, 4.988, 7.834], [-1.663, 8.314, 7.834], [-1.663, 11.639, 7.834], [-4.988, 4.988, 7.834], [-8.314, 8.314, 7.834], [1.663, 4.988, 7.834], [1.663, 8.314, 7.834], [-1.663, 1.663, 7.834], [-4.986, 8.313, 10.165], [-4.984, 11.64, 10.164], [-4.985, 14.966, 10.169], [-1.662, 4.99, 10.164], [-1.664, 8.315, 10.165], [-1.661, 11.64, 10.165], [-4.986, 4.989, 10.165], [-8.313, 8.313, 10.169], [1.666, 4.99, 10.165], [1.665, 8.318, 10.17], [-1.659, 1.663, 10.169], [-6.649, 6.647, 10.212], [-6.649, 9.974, 10.207], [-6.648, 13.301, 10.212], [-3.323, 3.323, 10.208], [-3.325, 6.648, 10.208], [-3.324, 9.973, 10.207], [-3.323, 13.299, 10.207], [0.002, -0.003, 10.227], [0.001, 3.323, 10.212], [0.001, 6.65, 10.206], [0.001, 9.976, 10.212], [-6.643, 6.646, 12.448], [-6.64, 9.978, 12.438], [-6.643, 13.304, 12.447], [-3.326, 3.331, 12.443], [-3.322, 6.651, 12.449], [-3.325, 9.973, 12.448], [-3.314, 13.293, 12.441], [-6.648, 16.626, 12.48], [0.001, 3.33, 12.448], [-0.005, 6.653, 12.437], [-0.004, 9.981, 12.448], [-4.987, 8.31, 12.517], [-4.986, 11.636, 12.514], [-4.987, 14.965, 12.532], [-1.659, 4.99, 12.517], [-1.664, 8.315, 12.518], [-1.662, 11.64, 12.521], [-4.981, 4.986, 12.521], [-8.311, 8.312, 12.52], [1.666, 4.991, 12.509], [1.666, 8.318, 12.522], [-1.66, 1.662, 12.532], [-4.831, 18.577, 15.05], [-1.69, 18.156, 15.132], [-1.45, 14.927, 15.16], [-8.533, 18.561, 15.1], [-6.556, 16.51, 16.367], [-4.637, 14.601, 15.072], [-1.777, 11.626, 15.146], [-8.663, 14.808, 15.057], [-4.92, 21.685, 15.031], [-1.703, 21.387, 15.109], [1.493, 18.36, 15.133], [-8.166, 21.76, 15.114], [-5.259, 21.632, 18.233], [-3.042, 19.174, 18.314], [-0.801, 16.683, 18.355], [-8.673, 20.814, 18.319], [-6.411, 18.544, 18.635], [-4.046, 15.855, 18.425], [-1.927, 13.273, 18.315], [-9.69, 17.4, 18.268], [-7.562, 14.788, 18.675], [-5.215, 12.512, 18.291], [0.27, 19.961, 18.386], [-7.496, 24.086, 18.326], [-5.125, 19.635, 21.296], [-2.908, 17.141, 21.296], [-0.691, 14.646, 21.296], [-8.45, 18.803, 21.296], [-6.233, 16.309, 21.296], [-4.016, 13.815, 21.296], [-1.799, 11.321, 21.296], [-9.559, 15.478, 21.296], [-4.016, 22.96, 21.296], [-1.799, 20.466, 21.296], [0.418, 17.972, 21.296], [-7.342, 22.129, 21.296], [-5.494, 21.575, 24.054], [-3.277, 19.081, 24.054], [-1.06, 16.586, 24.054], [-8.82, 20.743, 24.054], [-6.603, 18.249, 24.054], [-4.386, 15.755, 24.054], [-2.169, 13.261, 24.054], [-9.928, 17.418, 24.054], [-7.711, 14.924, 24.054], [-5.494, 12.43, 24.054], [0.048, 19.912, 24.054], [-7.711, 24.069, 24.054]]}, "structure_relaxed_by_DFT": {"cell_angstrom": [[3.326, 9.977, 0.0], [-9.977, 6.651, 0.0], [0.0, 0.0, 29.554]], "elements": ["Zr", "Zr", "Zr", "Zr", "Zr", "Zr", "Zr", "Zr", "Zr", "Zr", "Zr", "C", "C", "C", "C", "C", "C", "C", "C", "C", "C", "C", "Zr", "Zr", "Zr", "Zr", "Zr", "Zr", "Zr", "Zr", "Zr", "Zr", "Zr", "C", "C", "C", "C", "C", "C", "C", "C", "C", "C", "C", "Zr", "Zr", "Zr", "Zr", "Zr", "Zr", "Zr", "Zr", "Zr", "Zr", "Zr", "C", "C", "C", "C", "C", "C", "C", "C", "C", "C", "C", "Zr", "Zr", "Zr", "Zr", "Zr", "Zr", "Zr", "Zr", "Zr", "Zr", "Zr", "C", "C", "C", "C", "C", "C", "C", "C", "C", "C", "C", "Tl", "Tl", "Tl", "Tl", "Tl", "Tl", "Tl", "Tl", "Tl", "Tl", "Tl", "Tl", "Tl", "Tl", "Tl", "Tl", "Tl", "Tl", "Tl", "Tl", "Tl", "Tl", "Tl", "Tl", "Tl", "Tl", "Tl", "Tl", "Tl", "Tl", "Tl", "Tl", "Tl", "Tl", "Tl", "Tl", "Tl", "Tl", "Tl", "Tl", "Tl", "Tl", "Tl", "Tl", "Tl", "Tl", "Tl", "Tl"], "positions_angstrom": [[-4.988, 8.314, 5.564], [-4.988, 11.639, 5.564], [-4.988, 14.965, 5.564], [-1.663, 4.988, 5.564], [-1.663, 8.314, 5.564], [-1.663, 11.639, 5.564], [-4.988, 4.988, 5.564], [-8.314, 8.314, 5.564], [1.663, 4.988, 5.564], [1.663, 8.314, 5.564], [-1.663, 1.663, 5.564], [-6.651, 6.65, 5.5], [-6.651, 9.976, 5.5], [-6.651, 13.301, 5.5], [-3.325, 3.324, 5.5], [-3.325, 6.65, 5.5], [-3.325, 9.976, 5.5], [-3.325, 13.301, 5.5], [-6.651, 16.627, 5.5], [0.0, 3.324, 5.5], [0.0, 6.65, 5.5], [0.0, 9.976, 5.5], [-6.651, 6.651, 7.834], [-6.651, 9.977, 7.834], [-6.651, 13.302, 7.834], [-3.326, 3.326, 7.834], [-3.326, 6.651, 7.834], [-3.326, 9.977, 7.834], [-3.326, 13.302, 7.834], [0.0, 0.0, 7.834], [0.0, 3.326, 7.834], [0.0, 6.651, 7.834], [0.0, 9.977, 7.834], [-4.988, 8.314, 7.834], [-4.988, 11.639, 7.834], [-4.988, 14.965, 7.834], [-1.663, 4.988, 7.834], [-1.663, 8.314, 7.834], [-1.663, 11.639, 7.834], [-4.988, 4.988, 7.834], [-8.314, 8.314, 7.834], [1.663, 4.988, 7.834], [1.663, 8.314, 7.834], [-1.663, 1.663, 7.834], [-4.987, 8.313, 10.161], [-4.986, 11.64, 10.16], [-4.988, 14.966, 10.167], [-1.663, 4.988, 10.16], [-1.663, 8.316, 10.161], [-1.66, 11.639, 10.16], [-4.988, 4.989, 10.161], [-8.314, 8.312, 10.167], [1.664, 4.989, 10.162], [1.666, 8.318, 10.166], [-1.659, 1.662, 10.167], [-6.65, 6.65, 10.213], [-6.65, 9.975, 10.204], [-6.649, 13.304, 10.211], [-3.323, 3.326, 10.204], [-3.324, 6.651, 10.205], [-3.325, 9.975, 10.203], [-3.325, 13.302, 10.203], [0.002, -0.0, 10.218], [0.002, 3.324, 10.21], [0.001, 6.652, 10.203], [0.001, 9.976, 10.21], [-6.645, 6.648, 12.455], [-6.641, 9.98, 12.441], [-6.648, 13.301, 12.454], [-3.324, 3.33, 12.444], [-3.323, 6.651, 12.448], [-3.325, 9.975, 12.448], [-3.319, 13.295, 12.442], [-6.649, 16.626, 12.482], [0.001, 3.33, 12.453], [-0.006, 6.649, 12.439], [-0.004, 9.979, 12.452], [-4.984, 8.314, 12.52], [-4.987, 11.637, 12.514], [-4.989, 14.969, 12.534], [-1.66, 4.991, 12.517], [-1.665, 8.314, 12.519], [-1.665, 11.641, 12.516], [-4.981, 4.986, 12.518], [-8.314, 8.308, 12.526], [1.663, 4.99, 12.509], [1.668, 8.318, 12.524], [-1.662, 1.658, 12.531], [-4.795, 18.564, 15.043], [-1.653, 18.175, 15.122], [-1.483, 14.914, 15.096], [-8.517, 18.559, 15.075], [-6.555, 16.518, 16.352], [-4.63, 14.621, 15.065], [-1.74, 11.641, 15.091], [-8.651, 14.812, 15.044], [-4.925, 21.682, 15.047], [-1.673, 21.431, 15.106], [1.522, 18.364, 15.122], [-8.204, 21.758, 15.122], [-5.338, 21.608, 18.25], [-3.089, 19.116, 18.251], [-0.886, 16.629, 18.304], [-8.699, 20.813, 18.352], [-6.44, 18.501, 18.629], [-4.117, 15.723, 18.421], [-1.951, 13.226, 18.235], [-9.698, 17.414, 18.191], [-7.644, 14.77, 18.61], [-5.285, 12.455, 18.346], [0.242, 19.936, 18.366], [-7.571, 24.08, 18.306], [-5.108, 19.651, 21.197], [-2.892, 17.157, 21.197], [-0.674, 14.663, 21.197], [-8.434, 18.82, 21.197], [-6.217, 16.326, 21.197], [-4.0, 13.831, 21.197], [-1.783, 11.337, 21.197], [-9.542, 15.494, 21.197], [-4.0, 22.977, 21.197], [-1.783, 20.482, 21.197], [0.434, 17.988, 21.197], [-7.326, 22.145, 21.197], [-5.478, 21.591, 23.956], [-3.261, 19.097, 23.956], [-1.044, 16.603, 23.956], [-8.804, 20.76, 23.956], [-6.586, 18.266, 23.956], [-4.37, 15.771, 23.956], [-2.152, 13.277, 23.956], [-9.912, 17.434, 23.956], [-7.695, 14.94, 23.956], [-5.478, 12.446, 23.956], [0.065, 19.928, 23.956], [-7.695, 24.085, 23.956]]}, "work_of_adhesion_is_capped": "The calculated work to part is larger than the metal's own work of cohesion, so the work of adhesion is the latter. The work to part is the interface's, and a margin of under about 0.1 J/m² doesn't settle which would break first.", "notes_on_the_results": {"warnings": ["The first layer's atoms have moved sideways against one another by 1.0 Å in rms, so that layer has turned or rearranged under the rest of the film, and the results are for that structure. In PET-MAD this placing takes 0.91 J/m² to part, against a median of 0.91 for all 16."]}, "run_times": ["search of a film's placings with PET-MAD (136 atoms): 107 s on 16 vCPUs (AMD EPYC).", "r²SCAN+rVV10 relaxation of a slab, 5 runs (48 to 136 atoms): 74 to 550 s each on 16 vCPUs (AMD EPYC, Intel Xeon)."]}